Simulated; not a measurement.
{"formula": "CaLa4Au5", "space_group": "P4/mmm", "property": "relaxed structure and formation energy", "method": {"name": "r²SCAN", "program": "our DFT code", "known_error": "On alloys and other crystals with few anions or none in our tests, it missed measured formation enthalpies by 0.05 eV per atom and volumes by 1.5% on average. Its competing phases and elements may have used any of our builds. Put on one zero, their energies agreed within 0.13 meV per atom in nine of ten, but about one magnetic run in fifty ended in another state."}, "notes": ["A learned potential took the relaxation's first steps, and DFT finished it. No distortion of lower symmetry was looked for, except any that an order of spins or orbitals brings, so the crystal may be unstable against one.", "The values with spin–orbit coupling rest on a further run, with no atom moved. All the others leave it out. In our tests on six compounds, our DFT code and VASP differed by 0.01 eV per atom on average in the coupling's effect on the formation energy.", "The hull is built from a list of measured and predicted phases of these elements, in the same method. Most of those were relaxed by a learned potential and then loosely by DFT, which in a few left the potential's cell as it was.", "In our tests the cohesive energies of 22 transition metals missed by 0.4 eV per atom on average, and a compound carries its elements' errors in proportion.", "The states at the Fermi level are averaged over about 0.1 eV.", "A label such as La1 counts that element's sites, in the structure's order.", "The formation energy is relative to fcc Ca, double hcp La and fcc Au.", "Our list of phases has no other structure of this formula, so none was compared."], "structure": {"cell": {"a": 3.749, "c": 18.699}, "sites": [["Ca", "1a", 0, 0, 0], ["La", "2g", 0, 0, 0.1947], ["La", "2g", 0, 0, 0.3987], ["Au", "1d", 0.5, 0.5, 0.5], ["Au", "2h", 0.5, 0.5, 0.098], ["Au", "2h", 0.5, 0.5, 0.2975]], "relaxed_in": "r²SCAN", "before_relaxation": {"source": "a calculated one from the Alexandria database", "space_group": "P4/mmm", "cell": {"a": 3.739, "c": 19.009}, "sites": [["Ca", "1a", 0, 0, 0], ["La", "2g", 0, 0, 0.1954], ["La", "2g", 0, 0, 0.3989], ["Au", "1d", 0.5, 0.5, 0.5], ["Au", "2h", 0.5, 0.5, 0.0993], ["Au", "2h", 0.5, 0.5, 0.2975]]}}, "values": {"formation_energy_eV_per_atom": -0.833, "energy_above_hull_meV_per_atom": 60, "cohesive_energy_eV_per_atom": 4.32, "band_gap_eV": 0.0, "states_at_fermi_level_per_eV_per_atom": 0.73, "unenhanced_sommerfeld_coefficient_mJ_per_K2_per_mol_of_atoms": 1.71, "density_g_per_cm3": 9.99, "volume_Å3_per_atom": 26.28, "magnetic_order": "none", "formation_energy_with_spin_orbit_eV_per_atom": -0.849, "band_gap_with_spin_orbit_eV": 0.0, "states_at_fermi_level_with_spin_orbit_per_eV_per_atom": 0.68, "dimensions_of_bonding": 3, "is_polar": false, "nearest_neighbours_Å": {"La–Au": 3.21, "Ca–Au": 3.22}, "neighbours": {"Ca": "8 Au at 3.22 Å, 2 La at 3.64 Å and 4 Ca at 3.75 Å", "La1": "8 Au (4 at 3.21 and 4 at 3.27 Å), 1 Ca at 3.64 Å and 5 La (4 at 3.75 and 1 at 3.81 Å)", "La2": "8 Au at 3.26 Å and 6 La (4 at 3.75, 1 at 3.79 and 1 at 3.81 Å)", "Au1": "8 La at 3.26 Å [cube]", "Au2": "4 La at 3.21 Å and 4 Ca at 3.22 Å", "Au3": "8 La (4 at 3.26 and 4 at 3.27 Å)"}, "shortest_distances_of_other_pairs_Å": {"Au–Au": 3.66}, "lowest_mixture_of_other_formulas": [{"formula": "LaAu", "space_group": "Cmcm", "share_of_atoms": 0.6, "formation_energy_eV_per_atom": -0.9, "structure_is_from": "the Materials Project"}, {"formula": "CaLaAu2", "space_group": "P2_1/m", "share_of_atoms": 0.4, "formation_energy_eV_per_atom": -0.883, "structure_is_by_analogy": true}], "energy_above_that_mixture_meV_per_atom": 60}, "notes_on_the_results": {"notes": ["No lower state came from starting with parallel or opposed spins."]}, "run_times": {"relaxation_and_ground_state": ["The learned potential PET-MAD, first guess at the structure, which DFT may not use (10 atoms): 12 s on 4 vCPUs (AMD EPYC).", "Our DFT code, r²SCAN single point, 9 runs (10 atoms): from 12 s (128 k-points, light settings) to 36 s (128 k-points, spin-polarised, light settings) on 4 vCPUs (Intel Xeon), summing to 3.8 min.", "Our DFT code, r²SCAN single point, 2 runs (20 atoms, 64 k-points, spin-polarised, light settings): 21 s each on 16 vCPUs (Intel Xeon).", "Our DFT code, r²SCAN relaxation, 2 runs (10 atoms): 9 s (144 k-points, 5 steps) and 19 s (507 k-points, 4 steps) on 16 vCPUs.", "Our DFT code, r²SCAN single point with band energies (10 atoms, 256 k-points, bands at 100 k-points): 29 s on 16 vCPUs (Intel Xeon).", "Our DFT code, r²SCAN single point with density of states (10 atoms, 98 k-points, 784-point k-mesh for the density of states): 22 s on 4 vCPUs (Intel Xeon).", "Our DFT code, r²SCAN+SOC single point with density of states (10 atoms, 98 k-points, 784-point k-mesh for the density of states): 48 s on 16 vCPUs (Intel Xeon).", "Together these used 57 vCPU-minutes."]}}